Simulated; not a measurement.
{"material": "Al0.75Sc0.25N with Zr on 6.25% of the cation sites and compensating vacancies on 2.08% of the cation sites, as a (0001) film at 0% biaxial strain", "series": ["Al0.75Sc0.25N with 3 X on cation sites and 1 cation vacancy, in a cell of 48 formula units, as a film at 0% strain: the element X changes", "Al0.75Sc0.25N with 3 Zr on cation sites and 1 cation vacancy, in a cell of 48 formula units, as a film: the strain changes"], "method": "Plane-wave PAW DFT in our DFT code, with static nuclei, in a neutral periodic cell of 48 formula units, Al32Sc12Zr3N48. Structures were searched with the learned potential PET-MAD, which also proposed the steps, and relaxed on r²SCAN+rVV10's forces at the k-point (¼, ¼, ¼). Values in r²SCAN, PBEsol and LDA are each relaxed again in that functional, on its own lattice, and HSE06's are single points on the r²SCAN+rVV10 structures. Energies, gaps and charges are taken on four k-points that include Γ, after a search for lower electronic states, which also tries spin in the main method, and in the others if the gap is narrow. A gap is between the last filled and the first empty level there, a defect's included. The smooth cutoff is centred at 570 eV, or 510 eV in HSE06. The film is a bulk cell with no surfaces, whose plane is held at this strain from the same composition's stress-free wurtzite phase (positive is tensile). Its height is free. The cations are in one fixed quasi-random arrangement. Coordinations are Hoppe's effective ones, with their weighted bond lengths. PET-MAD tried each compensating vacancy or guest anion on each site in turn, separately in each stress-free phase. The layered structure is the wurtzite's own cell, relaxed with each column's mean buckling held at zero, so it needn't be a minimum. Two cells' levels are lined up by the mean electrostatic potential at their N atoms. There is no vibrational, surface or interface energy.", "known_errors": ["The checks against measurements give mean differences, for r²SCAN+rVV10 unless another method is named. Our marks were set beforehand. A value's is in brackets, and changes between compositions or stresses have to be within 50% of their size, with 80% going the right way.", "The lattice constant a, against AlScN and GaScN films: 0.8% off on 13 values (mark 1%); the changes are 31% off; 9 of 9 go the right way. This met our marks.", "The ratio c/a, against AlScN, AlBN, GaScN and ZnMgO films: 0.9% off on 20 values (mark 1.5%); the changes are 33% off; 12 of 12 go the right way. This met our marks.", "The HSE06 gap, against AlScN, AlBN, AlYN and ZnMgO films: 12% off on 13 values (mark 10%); the changes are 39% off; 7 of 8 go the right way. This missed our marks.", "The dopant's share past which rock salt is lower than wurtzite, against where it first appears in films: 33% off on 4 values (mark 25%). This missed our marks. It's 49% against 35 to 40% in AlScN, 37% against 58% in ZnMgO, and 19% against 30% in AlCrN.", "Other dopants weren't checked, nor the effects of vacancies or strain.", "VASP's r²SCAN+rVV10 differs by 1% on 7 energies (of 339 meV per formula unit on average).", "In undoped crystals, on 33 energies (of 350 meV per formula unit on average), the differences from the RPA are 3% for r²SCAN+rVV10, 5% for r²SCAN, 9% for PBEsol, 6% for LDA and 4% for HSE06.", "A doped cell's stress-free phases are searched twice, the second time harder. So a lower form may remain.", "Another quasi-random arrangement of the dopants changed 36 energies between phases by 5% on average, and 27 meV per formula unit at most."], "energy_over_the_wurtzite_phase_meV_per_formula_unit": {"layered hexagonal (held flat)": {"r²SCAN+rVV10": 200.6, "r²SCAN": 209.2, "PBEsol": 158.6, "LDA": 155.3, "HSE06": 196.9, "methods_agree_on_the_sign": "yes"}}, "lowest_of_these": {"r²SCAN+rVV10": "wurtzite", "r²SCAN": "wurtzite", "PBEsol": "wurtzite", "LDA": "wurtzite", "HSE06": "wurtzite"}, "changes": {"from": "Al0.75Sc0.25N with Zr on 6.25% of the cation sites and compensating vacancies on 2.08% of the cation sites, stress-free", "the layered hexagonal (held flat) phase's energy over the wurtzite phase's, in meV per formula unit": {"r²SCAN+rVV10": 115.5, "r²SCAN": 115.2, "PBEsol": 107.9, "LDA": 110.7, "HSE06": 115.2, "methods_agree_on_the_sign": "yes"}, "the wurtzite phase's gap, in eV": {"r²SCAN+rVV10": -0.01, "r²SCAN": 0.0, "PBEsol": 0.0, "LDA": 0.0, "HSE06": 0.0, "methods_agree_on_the_sign": "too close to tell"}, "the wurtzite phase's last filled and first empty levels, in eV": {"HSE06": [0.0, 0.0]}}, "phases": {"wurtzite": {"search": "PET-MAD relaxed 17 starts, of which 17 kept this phase, and r²SCAN+rVV10 refined 1.", "r²SCAN+rVV10": {"a_A": 3.276, "c_A": 4.933, "c_over_a": 1.506, "mean_u": 0.4037, "least_and_most_buckling_of_a_column_A": [0.06, 0.59], "volume_per_cation_site_A3": 22.92, "by_element": {"Al": {"coordination": 4.0, "bond_A": 1.902, "bader_charge_e": 2.5}, "Sc": {"coordination": 4.0, "bond_A": 2.086, "bader_charge_e": 1.89}, "Zr": {"coordination": 4.5, "bond_A": 2.104, "bader_charge_e": 2.32}, "N": {"coordination": 3.7, "bond_A": 1.943, "bader_charge_e": -2.28}}, "mean_stress_in_the_plane_GPa": 0.0}, "r²SCAN": {"a_A": 3.279, "c_A": 4.949}, "PBEsol": {"a_A": 3.284, "c_A": 4.908}, "LDA": {"a_A": 3.26, "c_A": 4.857}, "gap_eV": {"r²SCAN+rVV10": 2.77, "r²SCAN": 2.79, "PBEsol": 2.4, "LDA": 2.37, "HSE06": 3.59}, "lowest_sites_found": [{"what": "cation vacancy", "bonded_sites": ["N", "N", "N", "N"], "nearest_dopant_A": 3.1}]}, "layered hexagonal (held flat)": {"r²SCAN+rVV10": {"a_A": 3.276, "c_A": 4.507, "c_over_a": 1.376, "mean_u": 0.5, "least_and_most_buckling_of_a_column_A": [0.0, 0.0], "volume_per_cation_site_A3": 20.94, "by_element": {"Al": {"coordination": 3.6, "bond_A": 1.864, "bader_charge_e": 2.52}, "Sc": {"coordination": 4.3, "bond_A": 2.053, "bader_charge_e": 1.86}, "Zr": {"coordination": 4.5, "bond_A": 2.053, "bader_charge_e": 2.3}, "N": {"coordination": 3.6, "bond_A": 1.912, "bader_charge_e": -2.29}}, "mean_stress_in_the_plane_GPa": -20.8}, "r²SCAN": {"a_A": 3.279, "c_A": 4.525}, "PBEsol": {"a_A": 3.284, "c_A": 4.479}, "LDA": {"a_A": 3.26, "c_A": 4.429}, "gap_eV": {"r²SCAN+rVV10": 1.9, "r²SCAN": 1.94, "PBEsol": 1.49, "LDA": 1.43, "HSE06": 2.66}, "last_filled_and_first_empty_levels'_shifts_from_the_wurtzite_phase_eV": {"HSE06": [0.66, -0.28]}}}, "r²SCAN+rVV10_structure_of_the_wurtzite_phase": {"cell_A": [[9.827, 0.0, 0.0], [0.0, 11.347, 0.0], [0.0, 0.0, 9.866]], "fractional_positions": {"Al": "0.9996 0.0042 0.0048; 0.1610 0.2508 0.0031; 0.0001 0.1624 0.2535; 0.1644 0.4057 0.2498; 0.9965 0.9996 0.5049; 0.1524 0.2531 0.5029; 0.9970 0.1628 0.7567; 0.1647 0.4176 0.7562; 0.0006 0.4909 0.0002; 0.1576 0.9228 0.2580; 0.0069 0.4985 0.5041; 0.1598 0.7545 0.5144; 0.9922 0.6689 0.7558; 0.1606 0.9222 0.7522; 0.3298 0.1719 0.2662; 0.5020 0.4065 0.2694; 0.5075 0.2417 0.5000; 0.3320 0.4953 0.0086; 0.4998 0.7567 0.0022; 0.5067 0.9235 0.2610; 0.5119 0.7576 0.5057; 0.5010 0.9158 0.7492; 0.8394 0.2444 0.0060; 0.6670 0.1606 0.2569; 0.6734 0.9975 0.5083; 0.8380 0.2333 0.5033; 0.6729 0.1572 0.7527; 0.8353 0.7582 0.0003; 0.8336 0.9253 0.2591; 0.8310 0.7552 0.5071; 0.6742 0.6827 0.7519; 0.8422 0.9178 0.7512", "Sc": "0.1624 0.7523 0.9788; 0.3281 0.0042 0.0064; 0.4986 0.2518 0.9968; 0.3296 0.9932 0.4861; 0.3259 0.1677 0.7315; 0.5064 0.4182 0.7098; 0.3357 0.6743 0.2432; 0.3288 0.4985 0.4807; 0.3383 0.6666 0.7398; 0.6721 0.9953 0.9925; 0.8259 0.4079 0.2723; 0.6634 0.6701 0.2535", "Zr": "0.0001 0.6687 0.2448; 0.8383 0.4123 0.7127; 0.6688 0.5035 0.9755", "N": "0.9984 0.0023 0.1977; 0.1644 0.2444 0.1979; 0.0017 0.1585 0.4448; 0.1508 0.4089 0.4379; 0.0015 0.0030 0.6963; 0.1403 0.2605 0.6946; 0.0005 0.1658 0.9500; 0.1665 0.4168 0.9509; 0.0058 0.4905 0.1931; 0.1637 0.7670 0.1910; 0.0005 0.6654 0.4564; 0.1440 0.9080 0.4475; 0.0150 0.5125 0.6975; 0.1510 0.7575 0.7135; 0.9811 0.6544 0.9529; 0.1543 0.9282 0.9422; 0.3303 0.0043 0.2292; 0.4995 0.2427 0.2135; 0.3254 0.1774 0.4631; 0.4975 0.4001 0.4607; 0.3307 0.9855 0.6999; 0.5175 0.2359 0.6946; 0.3183 0.1750 0.9430; 0.4868 0.4228 0.9372; 0.3330 0.4852 0.2091; 0.4989 0.7709 0.1920; 0.3326 0.6893 0.4636; 0.5170 0.9181 0.4510; 0.3182 0.4933 0.6905; 0.5156 0.7577 0.6971; 0.3453 0.6590 0.9623; 0.4935 0.9111 0.9396; 0.6683 0.0009 0.2044; 0.8329 0.2350 0.1999; 0.6715 0.1588 0.4491; 0.8558 0.3987 0.4838; 0.6714 0.9941 0.7056; 0.8331 0.2258 0.6941; 0.6803 0.1708 0.9432; 0.8492 0.4022 0.9449; 0.6532 0.4894 0.1940; 0.8366 0.7680 0.1921; 0.6718 0.6895 0.4508; 0.8365 0.9197 0.4520; 0.6778 0.5190 0.7457; 0.8389 0.7559 0.6996; 0.6685 0.6900 0.9526; 0.8530 0.9134 0.9416"}}, "run_times": ["one phase's search with PET-MAD, and its r²SCAN+rVV10 relaxations in our DFT code, 2 runs (95 atoms): 313 to 456 s each on 8 vCPUs (AMD EPYC).", "one phase's r²SCAN+rVV10 relaxations in our DFT code as a clamped film, with starts and steps from PET-MAD (95 atoms): 230 s on 8 vCPUs (Intel Xeon).", "one route's r²SCAN+rVV10 relaxations and elastic bands in our DFT code, with starts and steps from PET-MAD (95 atoms): 833 s on 8 vCPUs (AMD EPYC 9755).", "r²SCAN+rVV10 single points in our DFT code, with a search for lower electronic states and Bader charges (95 atoms): 483 s on 8 vCPUs (AMD EPYC 9755).", "the phases, bands and saddle relaxed again in r²SCAN, in our DFT code, with steps from PET-MAD (95 atoms): 622 s on 8 vCPUs (AMD EPYC 9755).", "r²SCAN single points in our DFT code, with a search for lower electronic states (95 atoms): 231 s on 8 vCPUs (AMD EPYC 9755).", "the phases, bands and saddle relaxed again in PBEsol, in our DFT code, with steps from PET-MAD (95 atoms): 344 s on 8 vCPUs (AMD EPYC 9755).", "PBEsol single points in our DFT code, with a search for lower electronic states (95 atoms): 63 s on 8 vCPUs (AMD EPYC 9755).", "the phases, bands and saddle relaxed again in LDA, in our DFT code, with steps from PET-MAD (95 atoms): 344 s on 8 vCPUs (AMD EPYC 9755).", "LDA single points in our DFT code, with a search for lower electronic states (95 atoms): 77 s on 8 vCPUs (AMD EPYC 9755).", "HSE06 single points in our DFT code, with a search for lower electronic states (95 atoms): 26 s on one H100."]}